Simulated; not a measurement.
{"formula": "C20H23N3O7", "space_group": "P1", "property": "refractive index and optical absorption", "method": {"name": "r²SCAN+rVV10 by independent particles, moved to HSE06's gap, without excitons, local fields, phonons or spin–orbit coupling", "program": "dft", "known_error": "In our tests on three crystals of molecules or rare-gas atoms the refractive index was 6 to 9% too high, partly because their relaxed cells are denser than the measured ones."}, "notes": ["Local fields, which are strong in a molecule or a molecular ion, would lower the index most along its bonds, and can halve the birefringence, though they hardly changed a carbonate's.", "The onsets rest on HSE06's gap, which is too narrow in such crystals, and leave out excitons, which lower a real edge and so take back much of that error, or reverse it. In our two tests, that gap lay 0.3 and 0.4 eV above the measured edge of absorption.", "Coordinates of k are in the reciprocal axes of the conventional cell.", "The remaining notes are on the crystal's structure and ground state.", "In a crystal of molecules, the gap in r²SCAN+rVV10 was typically 35 to 45% narrower than by G₀W₀ in our tests."], "caution": "Some of these results are doubtful; see the notes after them.", "values": {"refractive_index_at_long_wavelengths": 1.76, "electronic_permittivity": 3.1, "refractive_index_at_589_nm": 1.82, "refractive_index_at_589_nm_by_polarisation": {"at 11° from a": 1.62, "at 15° from c": 1.88, "at 25° from b": 1.93}, "birefringence_at_long_wavelengths": 0.301, "birefringence_at_589_nm": 0.316, "abbe_number": 14, "onset_of_direct_absorption_at_1_per_μm_eV": 2.92, "onset_above_band_gap_eV": 0.02, "onset_of_direct_absorption_at_10_per_μm_eV": 3.0, "direct_absorption_at_589_nm_per_μm": 0, "efficiency_of_an_ideal_solar_cell_0.5_μm_thick_by_direct_absorption_percent": 3.6}, "structure": {"cell": {"a": 6.68, "b": 7.647, "c": 9.559, "alpha": 85.49, "beta": 82.17, "gamma": 72.52}, "sites": [["C", "1a", 0, 0, 0], ["C", "1a", 0.0061, 0.0704, 0.1441], ["C", "1a", 0.1441, 0.0821, 0.6253], ["C", "1a", 0.1744, 0.0434, 0.8929], ["C", "1a", 0.1826, 0.9785, 0.7486], ["C", "1a", 0.2373, 0.7911, 0.5627], ["C", "1a", 0.2409, 0.7911, 0.7109], ["C", "1a", 0.2913, 0.6294, 0.4905], ["C", "1a", 0.297, 0.624, 0.7878], ["C", "1a", 0.3202, 0.4106, 0.1238], ["C", "1a", 0.3473, 0.4657, 0.5696], ["C", "1a", 0.3496, 0.4626, 0.7164], ["C", "1a", 0.3952, 0.2672, 0.2389], ["C", "1a", 0.7065, 0.9714, 0.5889], ["C", "1a", 0.7238, 0.8742, 0.4685], ["C", "1a", 0.7607, 0.7106, 0.7307], ["C", "1a", 0.7681, 0.6844, 0.4831], ["C", "1a", 0.7691, 0.6191, 0.8739], ["C", "1a", 0.7872, 0.6012, 0.6168], ["C", "1a", 0.7925, 0.5728, 0.3572], ["H", "1a", 0.0211, 0.8529, 0.0102], ["H", "1a", 0.0976, 0.2292, 0.6082], ["H", "1a", 0.148, 0.1918, 0.8884], ["H", "1a", 0.1531, 0.0078, 0.4111], ["H", "1a", 0.2472, 0.5462, 0.1676], ["H", "1a", 0.2033, 0.378, 0.069], ["H", "1a", 0.2905, 0.6326, 0.377], ["H", "1a", 0.2633, 0.2604, 0.3185], ["H", "1a", 0.3017, 0.6209, 0.9008], ["H", "1a", 0.3249, 0.9786, 0.9353], ["H", "1a", 0.3901, 0.3372, 0.5169], ["H", "1a", 0.3943, 0.3313, 0.7742], ["H", "1a", 0.386, 0.0269, 0.187], ["H", "1a", 0.4552, 0.4191, 0.0478], ["H", "1a", 0.5134, 0.3019, 0.2906], ["H", "1a", 0.68, 0.119, 0.5808], ["H", "1a", 0.6709, 0.0844, 0.0334], ["H", "1a", 0.703, 0.9435, 0.3658], ["H", "1a", 0.7336, 0.6677, 0.0718], ["H", "1a", 0.7773, 0.2248, 0.9252], ["H", "1a", 0.7688, 0.023, 0.865], ["H", "1a", 0.8157, 0.4551, 0.634], ["H", "1a", 0.8731, 0.3199, 0.2913], ["O", "1a", 0.1468, 0.9763, 0.2164], ["O", "1a", 0.495, 0.0893, 0.1833], ["O", "1a", 0.7196, 0.734, 0.978], ["O", "1a", 0.7488, 0.6477, 0.2424], ["O", "1a", 0.8149, 0.4528, 0.8913], ["O", "1a", 0.8625, 0.3961, 0.3825], ["O", "1a", 0.8725, 0.2219, 0.1746], ["N", "1a", 0.1783, 0.9701, 0.5137], ["N", "1a", 0.7237, 0.8932, 0.718], ["N", "1a", 0.7898, 0.0892, 0.951]], "relaxed_in": "r²SCAN+rVV10", "starting_structure": "a measured one from the Crystallography Open Database"}, "ground_state": {"method": "r²SCAN+rVV10", "program": "dft", "energy_above_hull_meV_per_atom": 160, "magnetic_order": "none"}, "notes_on_the_results": {"notes": ["Every transition is moved up by 0.73 eV, which makes the least direct gap 2.92 eV, as in HSE06. That is also its band gap, to within 0.02 eV.", "The transition across r²SCAN+rVV10's least direct gap, at the zone-boundary point k = (0.5, 0, 0.5), is weak: its Kane energy 2|p|²/m is 0.20 eV, as a mean over polarisations. The first transition at that point whose mean Kane energy is 1 eV or more lies 1.52 eV higher. But absorption is strong just above that gap, so the transition across the least direct gap doesn't describe the edge.", "Some polarisation reaches 1 per μm at 2.92 eV, but from 3.85 to 4.20 eV none does, and only at 4.26 eV do they all. The first polarisation lies at 12° from a and the last at 30° from c, 71° apart. In between, the strongest absorption falls back to 0.00 per μm, at 3.99 eV.", "Up to 10 eV, the mean ε₂, smoothed by 0.1 eV, has 6 peaks, of which the lowest in energy and the most prominent are 0.65 at 3.0 eV, 3.0 at 5.4 eV, 2.5 at 6.3 eV and 1.6 at 7.4 eV.", "Sunlight (AM1.5G) offers 2.5 mA/cm² above the band gap of 2.90 eV, of which a film 500 nm thick on a mirror, with no reflection at its front, absorbs 1.5. With only the radiative loss of a perfect absorber with that gap, a film's efficiency would be 3.6%.", "A weaker band lies below the main absorption, and the onset at 1 per μm may be either's.", "The remaining notes are on the crystal's structure and ground state.", "Its volume ends 6% smaller than in the measured structure from which it began. The calculation leaves out thermal and zero-point expansion."]}, "run_times": {"this_property": ["HSE06 single point with band energies (53 atoms, 24 k-points, bands at 4 k-points): 42 s on 32 vCPUs (Intel Xeon).", "r²SCAN+rVV10 single point with independent-particle optics (53 atoms, 48 k-points, 12-point k-mesh for the optics, 199 bands, k·p interpolation between the k-points): 52 s on 16 vCPUs (Intel Xeon).", "r²SCAN+rVV10 single point with independent-particle optics (53 atoms, 48 k-points, 1 k-point for the optics, 67 empty bands): 59 s on 16 vCPUs (Intel Xeon).", "Together these used 52 vCPU-minutes."]}}